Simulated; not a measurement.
{"formula": "K3Dy3PaS8", "space_group": "R-3m", "property": "band gap", "method": {"name": "HSE06, without phonons or spin–orbit coupling", "program": "our DFT code", "known_error": "We have no test on such magnets, and in our tests on four magnetic dioxides of actinides HSE06 missed the measured gap by 0.3 eV on average."}, "notes": ["Whether the gap is direct is judged in the zone of the magnetic cell, which is twice as large as the crystal's primitive cell and folds its bands.", "Real 4f levels can lie within the gap, and absorb light below it.", "Spin–orbit coupling, which is left out, splits a partly filled f shell, and may change this gap markedly.", "The remaining notes are on the crystal's structure and ground state.", "Few compounds of Pa have been made, so a missing competing phase is likelier than usual.", "Dy is calculated as trivalent, with its 4f electrons held in the core, so their moment and levels are left out. Its PAW file is pslibrary's, regenerated with an added f projector that was set by agreement with VASP.", "A partly filled 5f shell has several states in r²SCAN, and a calculation can end in one that is up to 0.1 eV per atom above the lowest, with another gap and another ranking of the magnetic orders.", "r²SCAN puts the filled 5f levels of protactinium too high and the empty ones too low, so the real gap may be much wider than r²SCAN's.", "The ground state's values with spin–orbit coupling are our DFT code's without it, plus the changes that VASP finds in r²SCAN, since our DFT code can't add it with our PAW files that hold 4f electrons in the core.", "r²SCAN+rVV10 can choose the wrong magnetic order, or give one to a crystal that really has none."], "caution": "The crystal's structure or ground state is in some doubt; see the notes after the results.", "values": {"band_gap_eV": 1.84, "gap_type": "direct", "least_direct_gap_eV": 1.84, "band_gap_with_spin_orbit_eV": null}, "structure": {"cell": {"a": 8.027, "c": 22.032}, "sites": [["K", "9d", 0.5, 0, 0.5], ["Dy", "9e", 0.5, 0, 0], ["Pa", "3a", 0, 0, 0], ["S", "6c", 0, 0, 0.266], ["S", "18h", 0.1662, 0.8338, 0.0668]], "relaxed_in": "r²SCAN+rVV10", "starting_structure": "a calculated one from the Alexandria database"}, "ground_state": {"method": "r²SCAN+rVV10", "program": "our DFT code", "energy_above_hull_meV_per_atom": 21, "band_gap_eV": 0.56, "band_gap_with_spin_orbit_eV": 0.48, "magnetic_order_without_4f_moments": "antiferromagnetic", "kind_of_order_is_decided_in_this_method": false}, "notes_on_the_results": {"notes": ["HSE06 with spin–orbit coupling isn't set up here for magnets. The change that the coupling makes in VASP's r²SCAN would leave a gap of 1.76 eV, but what it does to this partly filled shell there needn't hold in HSE06.", "The remaining notes are on the crystal's structure and ground state.", "The ground state's moments on protactinium are the spins alone, without the orbital moments that spin–orbit coupling brings. The real moments on protactinium, and their order, may be quite different, or they may vanish.", "The magnetic order is undecided, since the lowest states are too close to rank with confidence. The spins lie 8.0 Å or more apart and hardly couple, so they would be paramagnetic at all but the lowest temperatures.", "The gap depends on the order: in r²SCAN+rVV10 and on the same k-points, another state, with a net moment of 1.0 μB per formula unit, has a gap that is 0.06 eV narrower.", "The ground state's band edges weren't searched for again with spin–orbit coupling, so its gap with that may be too wide."]}, "run_times": {"this_property": ["Our DFT code, HSE06 single point with band energies, 2 runs (30 atoms, 15 k-points, bands at 5 k-points, spin-polarised): 16 to 17 min each on 32 vCPUs (Intel Xeon).", "Our DFT code, PBEsol+U single point, 2 runs (30 atoms, 4 k-points, spin-polarised): 28 s to 5.8 min each on 4 vCPUs (Intel Xeon).", "Our DFT code, PBEsol+U search for the lowest filling of the orbitals (30 atoms, 4 k-points, spin-polarised, light settings): 49 s on 4 vCPUs (Intel Xeon).", "Together these used 18 vCPU-hours."]}}